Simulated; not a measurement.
{"formula": "Nb2AlC", "space_group": "P6_3/mmc", "property": "pair of antisites", "of": {"defect": "Al and Nb on each other's sites", "charge": 0}, "method": {"name": "r²SCAN supercell, relaxed in a fixed cell", "program": "dft", "known_error": "It wasn't checked against measurement; in seven tests a larger cell changed it by up to 0.34 eV, and may change it by more where the two atoms aren't neighbours or leave their sites."}, "notes": ["Two nearby atoms of unlike elements, from among Al and Nb, were exchanged in a supercell of 72 atoms that repeats every 9.3 Å, and all atoms were relaxed in the fixed cell."], "values": {"energy_to_exchange_two_nearby_atoms_eV": 2.55}, "structure": {"cell": {"a": 3.104, "c": 13.954}, "sites": [["Nb", "4f", "1/3", "2/3", 0.5894], ["Al", "2c", "1/3", "2/3", 0.25], ["C", "2a", 0, 0, 0]], "relaxed_in": "r²SCAN", "starting_structure": "a calculated one from the Materials Project"}, "ground_state": {"method": "r²SCAN", "program": "dft", "energy_above_hull_meV_per_atom": 1, "magnetic_order": "none"}, "notes_on_the_results": {"notes": ["The pair is Al–Nb (2.87 Å), whose exchange takes 2.55 eV.", "The mean distance to the atoms that were nearest to each site goes from 2.99 to 2.97 Å with Nb on Al's site (5 Nb and 7 Al, which end at 2.85 to 3.11 Å) and from 2.18 to 2.15 Å with Al on Nb's site (3 C).", "A learned potential (PET-OMat) gave DFT its first guess, and found no other low minimum by pushing the atoms around this pair, leaving aside any in which it goes back."]}, "run_times": {"this_property": ["The learned potential PET-OMat, relaxations of a supercell with an antisite pair (72 atoms, 1 defect position): 25 s on 16 vCPUs (AMD EPYC).", "r²SCAN relaxation in a fixed cell, 2 runs (72 atoms, 18 k-points): 45 s (4 steps) and 54 s (6 steps) on 16 vCPUs (AMD EPYC).", "r²SCAN single point, 3 runs (72 atoms): from 60 s (18 k-points, spin-polarised) to 5.3 min (245 k-points) on 16 vCPUs (AMD EPYC), summing to 7.5 min.", "r²SCAN single point, 2 runs (8 atoms): 4 s (162 k-points) and 12 s (2,205 k-points) on 4 vCPUs (AMD EPYC).", "Together these used 2.6 vCPU-hours.", "Its runs, timed or not, include those on the perfect crystal."]}}